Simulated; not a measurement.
{"material": "amorphous Zr₂Al₂O₇", "defect": "Ta in place of Zr", "method": "These results are calculated by density functional theory, in the hybrid HSE06 unless a key names another functional. The film is modelled by 6 periodic cells, with no surface, which were chosen from 8 for a low energy and a wide gap. First the learned potential PET-MAD-S 1.6 quenched them from the melt at about 60 K/ps, with springs to keep hot anions from pairing. r²SCAN then aged each by keeping whichever of over 100 local disturbances lowered it, and r²SCAN+rVV10 relaxed it to zero stress. Plain r²SCAN then relaxed its atoms once more. Each site is a random Zr atom of a cell. The film only relaxes about the defect, and isn't melted or annealed with it, so an impurity that was there during growth may be bonded otherwise. Our plane-wave PAW DFT code relaxed each charge at fixed volume and spin, first in r²SCAN (500 eV) from distorted starts and from the neighbouring charges' structures, and then in HSE06 (450 eV) from the best of those, at Γ. Spin–orbit coupling and zero-point motion are left out. Charged cells have Kumagai and Oba's correction, and vertical levels that of Gake et al., both in our own code, with the film's dielectric constants from perturbation theory in r²SCAN, at Γ in one to three of its cells.", "known_error": "In our tests, mostly on vacancies, H and main-group guests in oxides and nitrides, a site's thermodynamic level in HSE06 moved by 0.05 eV in VASP at the same structures (root mean square), by 0.2 in a cell four times as large, and by 0.2 with 60% more starts, which moved a mean of six sites by 0.1. Most hardly moved, and a few by 1 eV or more. Those starts moved HSE06's vertical levels by 0.4 eV, and formation energies in both HSE06 and r²SCAN by 0.2, apart from two sites in Si₃N₄. Where we compared them, HSE06's gaps of such cells lay from about 1.5 eV under measured ones (SiO₂ and AlN) to about 1 over (Nb₂O₅), so whether a level near an edge is in a real film's gap isn't settled.", "check_against_measurements": "In HSE06, eleven vertical levels in amorphous oxides were 0.9 eV from measured absorption, photoemission and detrapping energies (root mean square), which misses our bar of 0.6, though an absorption also has the attraction that these leave out. The error in a change was 1.2 eV, against 2.1 for predicting none. HSE06's thermodynamic levels in two silicate glasses failed against redox potentials in melts: under 80% of pairs were in order, and changes were worse than predicting none. A melt compensates each charge and these cells don't, and the errors follow the defect's charge, by about 1 eV for each unit.", "definitions": "A level is the Fermi level at which two relaxed charges are equal in energy, whatever barrier lies between them. A vertical level keeps the atoms of its first charge, and has no attraction between electron and hole. Each method's edges are its own highest filled and lowest empty levels of the same cell with nothing added. They can be tail states, and they and the film's own traps can lie on the miscoordinated atoms that a fast quench leaves. U is the level at which a charge gains an electron less that at which it loses one. It is given only at sites where every carrier is on or beside the defect, and the spin on the Ta changes in both steps with no bond between anions made or broken, so its mean needn't be the difference of the mean levels. A carrier counts as spread if under about half of it lies in a sphere of 15 atoms' volume. So small a cell can't hold a shallow, hydrogen-like state. A state with no unpaired electron is spin-restricted. Each method has its own state of each charge, which is the lowest that it found, except that one with a spread carrier has to be 0.7 eV lower to count, and one with a carrier trapped elsewhere 0.5 eV. Charges that weren't tried can be lower, as the film itself can trap further carriers. A bond is any contact within 0.45 Å of the covalent radii's sum that no third atom bridges at over 80°. Formation energies have the Fermi level at the method's own valence edge, and exchange atoms with bcc Ta and ω-Zr. They leave out what the glass itself gained, where undoing the defect shows a gain. If the Ta held all the change, its formal valence would be the charge plus 4. An atom's spin or share is that in its Voronoi cell.", "charges_tried": ["+1", "0", "−1"], "site": "2 of 6", "place_angstrom": [4.47, 0.68, 8.89], "bonds_of_the_Zr_that_was_there_in_r2scan": "O at 2.02, O at 2.03, O at 2.12, O at 2.14, O at 2.14, O at 2.21 Å", "the_host_cells_atoms_by_number_of_bonds_in_r2scan": {"Al": {"4": 7, "5": 10, "6": 3}, "O": {"2": 1, "3": 44, "4": 24, "5": 1}, "Zr": {"5": 1, "6": 4, "7": 10, "8": 5}}, "structure_before_relaxing_made_from_the_r2scan_host": {"lattice_angstrom": [[10.906, -0.056, -0.169], [-0.057, 10.584, 0.031], [-0.17, 0.031, 10.558]], "positions_angstrom": {"Al1": [3.55, 3.93, 9.39], "Al2": [6.1, 5.06, 1.66], "Al3": [6.37, 8.73, 8.16], "Al4": [2.34, 6.41, 5.36], "Al5": [7.37, 2.56, -0.12], "Al6": [3.26, 8.27, 7.89], "Al7": [9.19, 10.02, 7.3], "Al8": [7.34, 7.09, 10.39], "Al9": [6.21, 3.18, 7.43], "Al10": [3.85, 9.82, 2.45], "Al11": [1.69, 1.82, 9.35], "Al12": [5.55, 7.2, 3.31], "Al13": [10.15, 10.46, 10.35], "Al14": [8.52, 5.2, 7.94], "Al15": [10.39, 1.71, 5.35], "Al16": [9.75, 10.48, 2.83], "Al17": [2.32, 9.44, 0.17], "Al18": [3.51, 9.02, 5.2], "Al19": [0.51, 7.87, 9.12], "Al20": [1.7, 11.08, 6.83], "O21": [8.63, 7.05, 11.61], "O22": [9.28, 9.27, 5.56], "O23": [7.06, 4.76, 7.01], "O24": [3.32, 0.02, 4.25], "O25": [10.43, 8.75, 7.73], "O26": [4.67, 5.93, 2.3], "O27": [8.99, 6.41, 6.73], "O28": [6.18, 1.02, -0.25], "O29": [7.41, 1.8, 1.68], "O30": [6.36, 7.21, 7.3], "O31": [5.49, 0.22, 2.3], "O32": [6.04, 6.27, 0.26], "O33": [1.94, 3.55, 8.69], "O34": [9.99, 4.17, 8.03], "O35": [9.24, 3.93, 2.27], "O36": [2.39, 9.46, 6.8], "O37": [4.09, 9.04, 0.71], "O38": [6.7, 1.2, 4.71], "O39": [6.93, 7.88, 4.49], "O40": [4.21, 8.38, 3.57], "O41": [0.64, 4.02, 0.69], "O42": [9.15, 10.62, 1.08], "O43": [0.5, 9.16, -0.08], "O44": [4.7, 9.33, 8.39], "O45": [0.96, 0.86, 5.25], "O46": [6.14, 3.69, 0.49], "O47": [4.06, 6.75, 8.67], "O48": [0.84, 3.34, 3.15], "O49": [7.54, 2.78, 8.6], "O50": [1.65, 8.02, 4.74], "O51": [10.92, 3.38, 5.59], "O52": [9.26, 1.2, 6.61], "O53": [9.32, 6.59, 4.29], "O54": [0.67, 1.4, 7.9], "O55": [0.88, 6.72, 7.64], "O56": [3.35, 5.02, 0.09], "O57": [2.49, 0.24, 9.57], "O58": [-0.05, 6.53, 10.08], "O59": [3.41, 3.38, 2.35], "O60": [6.54, 8.3, 1.95], "O61": [11.32, 0.77, 2.28], "O62": [11.07, 1.51, 10.19], "O63": [7.11, 5.95, 2.95], "O64": [2.27, 8.2, 9.41], "O65": [4.89, 4.11, 8.3], "O66": [5.38, 5.88, 4.95], "O67": [2.07, 9.42, 2.02], "O68": [2.35, 6.92, 1.37], "O69": [2.64, 5.55, 3.83], "O70": [3.66, 2.33, 10.12], "O71": [8.97, 2.99, 10.47], "O72": [9.2, 0.17, 8.93], "O73": [9.46, 1.5, 3.8], "O74": [3.62, 7.45, 6.23], "O75": [7.02, 8.71, 9.83], "O76": [3.27, 2.56, 4.76], "O77": [5.43, 3.31, 5.74], "O78": [3.28, 1.29, 7.22], "O79": [8.42, 4.11, 4.71], "O80": [0.2, 5.95, 2.46], "O81": [8.19, 5.76, 9.53], "O82": [10.3, 8.76, 2.85], "O83": [5.84, 3.52, 2.98], "O84": [8.05, 9.89, 3.18], "O85": [5.15, 9.82, 5.7], "O86": [5.7, 1.45, 7.48], "O87": [7.44, 9.72, 7.21], "O88": [2.92, 5.02, 6.4], "O89": [0.59, 5.84, 5.43], "O90": [3.26, 0.96, 1.84], "Zr91": [4.24, 4.26, 4.19], "Zr92": [4.08, 6.97, 0.2], "Zr93": [8.42, 7.77, 2.87], "Zr94": [4.92, 5.83, 7.11], "Zr95": [7.63, 2.58, 3.56], "Zr96": [2.12, 1.52, 3.42], "Zr97": [1.18, 7.86, 2.78], "Zr98": [10.49, 2.47, 1.46], "Zr99": [7.51, 5.91, 5.24], "Zr100": [4.69, 1.32, 5.65], "Zr101": [6.97, 10.15, 1.22], "Zr102": [7.13, 9.82, 5.18], "Zr103": [10.48, 7.59, 5.98], "Zr104": [9.57, 2.16, 8.51], "Zr105": [0.96, 4.65, 7.22], "Zr106": [4.93, 2.12, 1.46], "Zr107": [10.36, 4.63, 3.93], "Zr108": [2.13, 4.92, 1.82], "Zr109": [9.77, 5.38, 10.95], "Ta110": [4.47, 0.68, 8.89]}}, "gap_in_hse06_ev": 5.45, "gap_in_r2scan_ev": 4.21, "levels": [{"charges": "+1/0", "above_valence_edge_in_hse06_ev": 4.41, "below_conduction_edge_in_hse06_ev": 1.04, "above_valence_edge_in_r2scan_ev": 3.65}, {"charges": "0/−1", "above_valence_edge_in_hse06_ev": 4.74, "below_conduction_edge_in_hse06_ev": 0.7, "above_valence_edge_in_r2scan_ev": 3.83, "notes_on_hse06": ["Here a carrier lies mainly on the film's atoms beyond the defect's first neighbours at charge −1, in a trap that the film has anyway or that the defect made."]}], "vertical_levels": [{"from_charge": "0", "to_charge": "+1", "above_valence_edge_in_hse06_ev": 3.11, "below_conduction_edge_in_hse06_ev": 2.34}], "states_in_hse06": [{"charge": "+1", "unpaired_electrons": 0, "lowest_of_the_charges_tried_at_fermi_levels": "below 4.41 eV", "formation_energy_in_r2scan_ev": -0.57, "correction_included_in_hse06_ev": 0.11, "bonds_of_the_added_Ta": "O at 1.83, O at 1.91, O at 2.05, O at 2.07, O at 2.07, O at 2.07 Å", "unpaired_electrons_tried_in_either_method": [0], "starts": {"HSE06": 1, "r²SCAN": 8}, "largest_force_ev_per_angstrom": 0.008, "relaxed_positions_of_atoms_that_moved_over_0.15_angstrom": {"Al3": [6.41, 8.89, 8.31], "Al6": [2.69, 7.9, 7.75], "Al11": [1.58, 1.77, 9.24], "Al18": [3.66, 9.04, 5.28], "Al19": [0.43, 7.99, 9.2], "O30": [6.25, 7.29, 7.66], "O44": [4.83, 9.61, 8.66], "O47": [3.8, 6.73, 8.61], "O50": [1.38, 7.89, 4.74], "O55": [1.11, 6.94, 7.57], "O57": [2.58, 0.36, 9.63], "O70": [3.9, 2.37, 10.1], "O75": [7.1, 8.78, 9.96], "O89": [0.5, 5.76, 5.55], "Zr92": [3.96, 7.02, 0.12]}}, {"charge": "0", "unpaired_electrons": 1, "carriers": "on or beside the defect", "lowest_of_the_charges_tried_at_fermi_levels": "above 4.41 eV and below 4.74 eV", "formation_energy_in_r2scan_ev": 3.08, "bonds_of_the_added_Ta": "O at 1.91, O at 2.04, O at 2.08, O at 2.08, O at 2.11, O at 2.17 Å", "atoms_with_most_spin": [{"atom": "Ta110", "spin": 0.69}], "unpaired_electrons_tried_in_either_method": [1], "starts": {"HSE06": 1, "r²SCAN": 10}, "largest_force_ev_per_angstrom": 0.01, "relaxed_positions_of_atoms_that_moved_over_0.15_angstrom": {"Al11": [1.59, 1.76, 9.21], "O30": [6.32, 7.27, 7.48], "O70": [3.89, 2.37, 10.15]}}, {"charge": "−1", "unpaired_electrons": 0, "carriers": "some trapped elsewhere in the film", "lowest_of_the_charges_tried_at_fermi_levels": "above 4.74 eV", "formation_energy_in_r2scan_ev": 6.92, "correction_included_in_hse06_ev": 0.18, "bonds_of_the_added_Ta": "O at 1.90, O at 1.94, O at 1.98, O at 2.02, O at 2.06, O at 2.08 Å", "trapped_pairs": [{"what": "a pair of electrons", "mainly_on": [{"atom": "Zr106", "share": 0.21, "from_the_added_atom_angstrom": 3.7, "bonds": "O at 2.08, O at 2.16, O at 2.16, O at 2.24, O at 2.24, O at 2.27, O at 2.64, O at 2.65 Å"}, {"atom": "Zr100", "share": 0.17, "from_the_added_atom_angstrom": 3.4, "bonds": "O at 2.12, O at 2.15, O at 2.15, O at 2.15, O at 2.22, O at 2.28, O at 2.31 Å"}, {"atom": "Zr95", "share": 0.11, "from_the_added_atom_angstrom": 6.1, "bonds": "O at 1.98, O at 2.04, O at 2.11, O at 2.11, O at 2.25, O at 2.55 Å"}]}], "other_minima": [{"uncorrected_energy_over_this_in_hse06_ev": 0.15, "unpaired_electrons": 2}, {"uncorrected_energy_over_this_in_hse06_ev": 0.37, "unpaired_electrons": 2}, {"uncorrected_energy_over_this_in_hse06_ev": 0.77, "unpaired_electrons": 0, "carriers": "on or beside the defect"}], "unpaired_electrons_tried_in_either_method": [0, 2], "starts": {"HSE06": 4, "r²SCAN": 13}, "largest_force_ev_per_angstrom": 0.022, "relaxed_positions_of_atoms_that_moved_over_0.15_angstrom": {"Al5": [7.3, 2.56, -0.27], "Al14": [8.4, 4.96, 7.99], "O22": [9.18, 9.15, 5.64], "O23": [6.9, 4.86, 6.96], "O26": [4.7, 6.03, 2.15], "O27": [8.91, 6.2, 6.73], "O29": [7.23, 1.72, 1.83], "O30": [6.31, 7.37, 7.32], "O31": [5.48, 0.06, 2.21], "O35": [9.33, 4.04, 2.13], "O38": [6.83, 0.97, 4.94], "O44": [4.68, 9.5, 8.45], "O49": [7.57, 3.04, 8.49], "O50": [1.84, 8.0, 4.6], "O55": [0.72, 6.65, 7.68], "O65": [4.82, 4.14, 8.17], "O69": [2.73, 5.43, 3.84], "O70": [3.65, 2.29, 9.9], "O71": [8.9, 2.69, 10.45], "O76": [3.16, 2.58, 4.96], "O77": [5.69, 3.15, 5.56], "O83": [5.94, 3.78, 2.86], "Zr91": [4.31, 4.07, 4.18], "Zr95": [7.33, 2.46, 3.74], "Zr99": [7.45, 5.78, 5.13], "Zr100": [4.75, 1.22, 5.44], "Zr102": [7.1, 9.63, 5.28], "Zr103": [10.3, 7.42, 6.09], "Zr106": [5.03, 2.1, 1.7]}}]}